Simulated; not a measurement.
{"formula": "Sc2CoCu", "space_group": "P4/mmm", "property": "magnetocrystalline anisotropy and orbital moments", "method": {"name": "r²SCAN with spin–orbit coupling, in the projected form, by second variation, summed by tetrahedra", "program": "dft", "known_error": "On 20 ferromagnetic metals in our tests, given their measured structures and orders, it had the measured easy direction for 16 and the anisotropy constant within a factor of two for 10, but another order can reverse its sign. r²SCAN has no unique form for spins that can tilt. On 60 random magnets with small cells, in the DFT code but with smearing, older PAW data and coarser k-meshes, the spin–orbit part in its multicollinear form, which we trust less, differed from the projected form's by a median of 21%, and had the other sign for 6. In the projected form, second variation came within 10% of self-consistent runs for 56 of the 58 of those that had both."}, "notes": ["The anisotropy is for 0 K, and includes the dipolar energy. We haven't tested the orbital moments against measurements.", "The remaining notes are on the crystal's structure and ground state.", "r²SCAN puts the magnetic metals Cr, Fe and Co too low in energy beside many of their compounds, so one that has been made can seem unstable, most of all where that element is among its competing phases.", "r²SCAN can give a metal moments that are too large, or that the real one lacks, and can choose the wrong order."], "caution": "Some of these results are doubtful; see the notes after them.", "values": {"anisotropy_constant_MJ_per_m3": 0.023, "anisotropy_energy_meV_per_magnetic_atom": 0.0093, "easy_axis": "c", "direction_is_clear_of_the_k_point_error": true, "spin_magnetisation_T": 0.13, "orbital_moments_μB": {"spins along c": {"Sc": -0.005, "Co": 0.054}, "spins along a": {"Sc": -0.005, "Co": 0.052}}}, "structure": {"cell": {"a": 4.494, "c": 3.239}, "sites": [["Sc", "2e", 0, 0.5, 0.5], ["Co", "1a", 0, 0, 0], ["Cu", "1c", 0.5, 0.5, 0]], "relaxed_in": "r²SCAN", "starting_structure": "a calculated one from the Alexandria database"}, "ground_state": {"method": "r²SCAN", "program": "dft", "energy_above_hull_meV_per_atom": 29, "magnetic_order": "ferromagnetic"}, "notes_on_the_results": {"notes": ["Spin–orbit coupling is added to the collinear state by second variation. In r²SCAN the spin moments within atomic spheres are Sc −0.17, Co 1.43 μB.", "The easy axis is c. Spins at right angles to it, along a, cost 0.0093 meV per magnetic atom more, so K = 0.0228 MJ/m³, to within about 0.0038 from the k-points and how they are summed.", "In meV per magnetic atom, the energy along a less that along c is made of +0.0064 from spin–orbit coupling in second variation with smearing, −0.0008 from removing the smearing and +0.0037 from the dipolar fields between the atoms (without a sample's shape). Half the change in each element's spin–orbit energy is Sc −0.0013, Co +0.0180, Cu −0.0101. That splits what two elements cause together equally between them, and would add up to the first part if second order were exact.", "Orbital moments are means over a site's atoms, projected on orthogonalised (Löwdin) atomic orbitals, in second variation, and positive where parallel to the atom's spin.", "The anisotropy field 2|K|/M would be 0.46 T and the hardness 1.35, but no field, magnetic hardness or energy product is given as a value where μ₀M is under 0.2 T.", "The elements' parts nearly cancel, so second variation may be far off a self-consistent result.", "The dipolar part is summed over the spin density of the run without spin–orbit coupling. It leaves out each atom's field on itself, taking an atom to be all the points that lie nearest to it. With touching spheres as the atoms, it would be +0.0022 meV per magnetic atom, in place of +0.0037.", "In its projected form, r²SCAN sees the spin density only along the direction that is being tested, so a tilt of the spins away from that direction has no exchange field.", "The finest k-mesh has 5,488 points. The directions' energies are summed on it by tetrahedra, which have no smearing but converge more slowly with the k-mesh. The density, the spin and orbital moments and the elements' shares have a Gaussian smearing of 0.1 eV. The PAW data and the cutoff, of 561 eV, are the defaults of the DFT code.", "The remaining notes are on the crystal's structure and ground state.", "The crystal lies 29 meV per atom above another structure of this formula, one from Alexandria in space group P4/mmm too but with its atoms arranged differently."]}, "run_times": {"this_property": ["r²SCAN single point (4 atoms, 686 k-points, spin-polarised): 11 s on 4 vCPUs (Intel Xeon).", "NumPy and SciPy, dipolar sum over the spin density: 2 s on 4 vCPUs (Intel Xeon).", "r²SCAN single point with force-theorem magnetic anisotropy, continued from the converged state (4 atoms, 686 k-points, 5,488-point k-mesh for the non-self-consistent bands, spin-polarised): 64 s on 4 vCPUs (Intel Xeon).", "Together these used 5.1 vCPU-minutes."]}}